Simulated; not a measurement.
{"property": "core-level binding energies and their shifts (XPS)", "surface": "bare CoSi₂(111), ending in a Si–Co–Si trilayer", "species": "NO (nitric oxide), adsorbed whole. Its N is bonded to 1 Co and 2 Si of the surface; its O is bonded to 1 Si of the surface.", "structure_from": "r²SCAN+rVV10 in our DFT code relaxed it, after a search with a learned potential. It's the lowest structure found in which the adsorbate stays whole, and its reactions, which may lead lower, weren't searched for. In that functional it lies at -2.14 eV from the clean slab and the free adsorbate.", "series": ["Core levels after adsorption of light diatomic gases on bare CoSi₂(111), ending in a Si–Co–Si trilayer, changing the molecule", "Core levels after adsorption of NO on bare silicides and aluminides, changing the compound"], "slab": "The slab was cut from the bulk crystal, with 3 Si–Co–Si trilayers. The lowest is held at the bulk's places. Here its cell has 54 Si, 27 Co, N and O in all, on 1.10 nm², which makes 0.91 of the added species per nm².", "definition": "A binding energy is the energy that takes one electron out of that atom's core shell, with the other electrons relaxed and the nuclei held, as in the main line of an X-ray photoelectron spectrum (XPS). It counts from the Fermi level. For a shift from a gas, the clean face's work function is added. A shift is this line less the other, so that a positive one is a higher binding energy. Its initial-state part is the change in the depth of the shell's Kohn–Sham level without a hole, and its final-state part is the rest, which is negative where the hole is better screened. Satellites, multiplets and vibrations are left out.", "method": "Plane-wave PAW DFT in VASP 6.6.1, in r²SCAN, RPBE and PBEsol, all on that one structure, with a cutoff of 450 eV, real-space projectors, Gaussian smearing of 0.15 eV, a shifted 3×3 mesh, and the Coulomb kernel cut off across the vacuum. The PAW files are Si_GW, Co, N_GW and O. Each energy is the difference of two self-consistent total energies, with and without the hole (ΔSCF). The hole is spherical and has no spin, and the rest of the core is frozen. The runs have no spin. The electron goes to the Fermi level. Our own classical correction, for a charge and its mirror image with the calculated dipole, takes out the repulsion of the hole's periodic images. Charges are Bader's, from critic2, and count the hole's own. They're only a rough guide to a shift, since a hole makes its atom's basin swell, and the border between two atoms of one element moves easily. So a species' gain of Bader electrons overstates what the hole draws from the slab, most of all where its atom is bonded to the surface. A bond here is a distance within about 0.4 Å of the sum of two covalent radii.", "scale": "The calculation gives only differences, so each functional is made to match one measured line of each element, which no shift depends on: O 1s at 539.9 eV in H2O gas (as given by Ozaki et al., 2016); N 1s at 405.52 eV in NH3 gas (as given by Jana and Herbert, 2023); Co 2p3/2 at 778.06 eV from the Fermi level in CoTe₂ (as given by Shelke et al., 2025); Si 2p3/2 at 107.1 eV in SiH4 gas (our estimate from the 107.3 eV that Ozaki et al., 2016 give for Si 2p, which we take for the doublet's centre).", "known_errors": "Our lab check was on faces of metals, clean and with atoms or small molecules. r²SCAN missed 19 measured shifts of the substrate's own top atoms by 0.07 eV on average, or 20% of their mean size (RPBE by 0.06 eV and PBEsol by 0.06 eV), and by 0.1 at most, and had the right sign in 15 of the 15 of 0.2 eV or more. It missed 34 binding energies by 0.20 eV on average, or 0.05% (RPBE by 0.26 eV and PBEsol by 0.27 eV), and by 0.7 at most. In a change of those from one species or surface to another it missed by 0.29 eV, or 23% of the changes' mean size. That met our own marks. It had no case like this one, with such a species on this sort of substrate, so these values' errors may be larger. The scale of Co is set in a metallic crystal, and carries over to other materials less well. On such scales r²SCAN's binding energies of gases were off from measurements by -0.1 to +0.1 eV for Sn, -1.2 to -0.3 eV for Ti, -1.1 to -0.3 eV for Cr, +0.3 to +0.4 eV for Fe and +0.2 to +0.9 eV for Co (at most 0.3%), and no other element was tested. A distance between such a line and another element's has that error too, and shifts between like compounds should be surer. On the molecules by which we chose the PAW files, r²SCAN's shifts differed on average from those of all-electron PySCF, whose whole core relaxes, by 0.03 eV for O (2%; 8 molecules; 0.05 eV in the final-state part alone), 0.04 eV for N (1%; 8 molecules; 0.02 eV in the final-state part alone), 0.04 eV for Co (5%; 2 molecules; 0.17 eV in the final-state part alone) and 0.18 eV for Si (7%; 6 molecules; 0.11 eV in the final-state part alone). In tests on Al, Cu or Ru, a line moved by 0.02 eV on average and 0.07 at most with the holes twice as far apart, at the same coverage (6 holes, in PBEsol); by 0.01 eV on average and 0.02 at most with a finer k-mesh (6 holes, in PBEsol); by 0.04 eV on average and 0.14 at most with a cutoff of 600 eV and exact projectors (6 holes, in r²SCAN). At the top of a tall species the holes' distance moved one by 0.11 eV. No thicker slab of a metal was tested. No shift of a surface species from a free molecule was checked against measurements, and such a one also has the error of the face's vacuum level. The lines are for this coverage, and include the field of the species in the other cells. In three PBEsol tests outside metals, a quarter of the coverage moved a line by 0.14 to 0.37 eV, or 14 to 27% of the species' change to the vacuum level. A line also depends on its structure: bonds 0.02 Å shorter moved one molecule's Hf 4f by 0.22 eV.", "substrate": {"about": "Its own lines are of a hole in a supercell of 81 atoms of the bulk crystal, at the slab's calculated lattice. The scales' crystals have lattices of their own, so even a pure metal's line can differ a little from the one that sets its scale.", "binding_energy_eV": {"Co 2p3/2": {"r²SCAN": 778.54, "RPBE": 778.61, "PBEsol": 778.59}, "Si 2p3/2": {"r²SCAN": 99.39, "RPBE": 99.5, "PBEsol": 99.58}}, "clean_face's_work_function_eV": {"r²SCAN": 5.29, "RPBE": 5.06, "PBEsol": 5.2}, "work_function_with_the_species_in_r²SCAN_eV": 5.29}, "lines": [{"line": "O 1s", "atom": "O1", "which_is": "O in NO, bonded to N, and to Si of the surface", "atoms_like_it_with_itself": 1, "bond_lengths_ang": {"N": [1.43], "surface Si": [1.75]}, "height_over_the_clean_face's_outermost_heavy_atom_ang": 1.3, "binding_energy_eV": {"r²SCAN": 531.17, "RPBE": 531.17, "PBEsol": 531.35}, "shifts": [{"from": "free H2O's O bonded to 2 H", "eV": {"r²SCAN": -3.44, "RPBE": -3.67, "PBEsol": -3.35}, "initial-state_part_in_r²SCAN_eV": 1.87, "final-state_part_in_r²SCAN_eV": -5.31}], "in_r²SCAN": {"bader_charge_without_and_with_the_hole_e": [-0.92, -0.59], "species'_gain_of_bader_electrons_with_the_hole": 0.6, "correction_for_the_hole's_images_already_included_eV": 0.0}}, {"line": "N 1s", "atom": "N2", "which_is": "N in NO, bonded to O, and to 2 Si and Co of the surface", "atoms_like_it_with_itself": 1, "bond_lengths_ang": {"O": [1.43], "surface Si": [1.91, 1.91], "surface Co": [1.93]}, "height_over_the_clean_face's_outermost_heavy_atom_ang": 0.6, "binding_energy_eV": {"r²SCAN": 398.93, "RPBE": 398.95, "PBEsol": 399.17}, "shifts": [{"from": "free NH3's N bonded to 3 H", "eV": {"r²SCAN": -1.3, "RPBE": -1.52, "PBEsol": -1.15}, "initial-state_part_in_r²SCAN_eV": 4.07, "final-state_part_in_r²SCAN_eV": -5.37}], "in_r²SCAN": {"bader_charge_without_and_with_the_hole_e": [-1.08, -0.97], "species'_gain_of_bader_electrons_with_the_hole": 0.69, "correction_for_the_hole's_images_already_included_eV": 0.0}}, {"line": "Co 2p3/2", "atom": "Co3", "which_is": "surface Co bonded to 7 Si, and to N of the species", "atoms_like_it_with_itself": 1, "bond_lengths_ang": {"Si": "2.17 to 2.43", "species N": [1.93]}, "height_over_the_clean_face's_outermost_heavy_atom_ang": -1.3, "binding_energy_eV": {"r²SCAN": 778.6, "RPBE": 778.64, "PBEsol": 778.64}, "shifts": [{"from": "the substrate's own line", "eV": {"r²SCAN": 0.06, "RPBE": 0.04, "PBEsol": 0.05}, "initial-state_part_in_r²SCAN_eV": 0.2, "final-state_part_in_r²SCAN_eV": -0.14}], "in_r²SCAN": {"bader_charge_without_and_with_the_hole_e": [-0.76, -0.51], "correction_for_the_hole's_images_already_included_eV": 0.0}}, {"line": "Si 2p3/2", "atom": "Si4", "which_is": "surface Si bonded to 3 Co and 2 Si, and to N of the species", "atoms_like_it_with_itself": 2, "bond_lengths_ang": {"Co": [2.27, 2.31, 2.43], "Si": [2.57, 2.6], "species N": [1.91]}, "height_over_the_clean_face's_outermost_heavy_atom_ang": 0.0, "binding_energy_eV": {"r²SCAN": 99.47, "RPBE": 99.54, "PBEsol": 99.66}, "shifts": [{"from": "the substrate's own line", "eV": {"r²SCAN": 0.08, "RPBE": 0.04, "PBEsol": 0.09}, "initial-state_part_in_r²SCAN_eV": 0.18, "final-state_part_in_r²SCAN_eV": -0.1}], "in_r²SCAN": {"bader_charge_without_and_with_the_hole_e": [0.86, 0.15], "correction_for_the_hole's_images_already_included_eV": 0.0}}, {"line": "Si 2p3/2", "atom": "Si5", "which_is": "surface Si bonded to 3 Co, and to O of the species", "atoms_like_it_with_itself": 1, "bond_lengths_ang": {"Co": [2.27, 2.27, 2.37], "species O": [1.75]}, "height_over_the_clean_face's_outermost_heavy_atom_ang": 0.0, "binding_energy_eV": {"r²SCAN": 99.48, "RPBE": 99.56, "PBEsol": 99.66}, "shifts": [{"from": "the substrate's own line", "eV": {"r²SCAN": 0.09, "RPBE": 0.06, "PBEsol": 0.09}, "initial-state_part_in_r²SCAN_eV": 0.16, "final-state_part_in_r²SCAN_eV": -0.07}], "in_r²SCAN": {"bader_charge_without_and_with_the_hole_e": [1.11, 0.36], "correction_for_the_hole's_images_already_included_eV": 0.0}}], "agreement_of_the_functionals": {"shifts_whose_sign_they_agree_on": 2, "shifts_whose_sign_they_disagree_on": 0, "other_shifts_within_0.1_eV_of_zero_in_one_or_more": 3, "their_mean_span": "0.15 eV, or 16% of the shifts' mean size"}, "clean_face's_top_atoms'_binding_energies_in_r²SCAN_eV": ["Si bonded to 3 Co and 3 Si, 0.0 Å deep: 98.54", "Co bonded to 7 Si, 0.7 Å deep: 778.24", "Si bonded to 4 Co and 3 Si, 1.4 Å deep: 99.23", "Si bonded to 4 Co, 2.9 Å deep: 99.33"], "structure": {"about": "In Å, with z along the outward normal. The atoms with lines are numbered, and the rest of the species and the slab's nearest atoms follow.", "cell_ang": [[11.259, 0.0, 0.0], [-5.629, 9.75, 0.0], [0.0, 0.0, 19.0]], "atoms": ["O1 0.00 0.00 0.00", "N2 -1.07 0.62 -0.72", "Co3 -0.66 0.38 -2.59", "Si4 -0.87 2.43 -1.30", "Si5 1.05 -0.60 -1.26", "Si -2.53 -0.46 -1.30", "Si -1.02 0.59 -4.71", "Si -0.82 -1.86 -2.67", "Si 1.20 1.64 -2.67", "Co -2.66 3.66 -1.95", "Co 1.07 -2.78 -1.92", "Co 2.94 0.46 -1.92", "Co 0.99 3.69 -1.83", "Si -2.72 1.57 -2.86", "Si 2.96 -1.71 -2.68", "Si -0.83 4.85 -2.70", "Co -0.87 -1.62 -4.96", "Co 0.97 1.56 -4.96", "Co -2.87 1.66 -5.11"]}, "run_times": ["the ground state of a slab in VASP, in PBEsol and then RPBE and then r²SCAN (83 atoms): 1,222 s on 16 vCPUs (Intel Xeon).", "a core hole of a slab in VASP, in PBEsol and then RPBE and then r²SCAN, 5 runs (83 atoms): 869 to 1,980 s each on 16 vCPUs (AMD EPYC, Intel Xeon)."]}